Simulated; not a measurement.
{"formula": "Ir2CoSi", "space_group": "Cmcm", "property": "orbital make-up of the electronic states", "method": {"name": "r²SCAN, with Löwdin's projections of the states", "program": "our DFT code", "known_error": "In our tests on 61 crystals, our DFT code and VASP agreed within 0.05 eV on a centre and 1 point on a share nine times in ten, but another choice of orbitals often changes a share by 10 to 60% of itself, and typically moves a centre by 0.1 eV, or by 0.3 for an early metal's d and 0.7 for a metal's p."}, "notes": ["Our DFT code projects the states on free atoms' orbitals, made orthogonal by Löwdin's method, and our own script averages over energy, so counts and shares are approximate.", "A shell's centre is the mean energy of the middle 80% of its filled states, over all its element's atoms, and its marks are the means around their 10% and 90% points. Its count includes its share of the bonds, so a formally empty shell has one too.", "Energies are from the Fermi level, and states are counted down to −12 eV, or −17 for Si 3p. A shell may have gaps between its marks, so its centre is a mean and needn't be a level. Weight in a distant band can pull a mark far out, and the centre too.", "Densities of states are of both spins, and are converged to about 5%, except beside narrow peaks and in dips. Those at the Fermi level are averaged over about 0.1 eV, so beside a steep edge they take in its tail.", "The rest of the states lies in shells that aren't named, such as most elements' outer s, or in no orbital, as between the atoms. Most metals' empty p shells aren't projected on, so their neighbours' counts and shares take in part of that weight.", "These states are calculated without spin–orbit coupling, which would split Ir 5d.", "The remaining notes are on the crystal's structure and ground state.", "r²SCAN puts the magnetic metals Cr, Fe and Co too low in energy beside many of their compounds, so one that has been made can seem unstable, most of all where that element is among its competing phases.", "r²SCAN can give a metal moments that are too large, or that the real one lacks, and can choose the wrong order."], "caution": "The crystal's structure or ground state is in some doubt; see the notes after the results.", "structure": {"cell": {"a": 2.791, "b": 10.389, "c": 7.167}, "sites": [["Ir", "8f", 0, 0.1289, 0.0412], ["Co", "4c", 0, 0.4688, 0.25], ["Si", "4c", 0, 0.7599, 0.25]], "relaxed_in": "r²SCAN", "starting_structure": "a calculated one from the Alexandria database"}, "values": {"filled_shells": {"Ir 5d": {"electrons_per_atom": 8.1, "centre_eV": -3.6, "lower_mark_eV": -6.5, "upper_mark_eV": -0.9}, "Co 3d": {"electrons_per_atom": 7.6, "centre_eV": -2.65, "lower_mark_eV": -5.0, "upper_mark_eV": -0.7}, "Si 3p": {"electrons_per_atom": 2.8, "centre_eV": -5.59, "lower_mark_eV": -8.9, "upper_mark_eV": -1.9}}, "states_at_the_fermi_level_per_eV_per_atom": 0.52, "mean_states_per_eV_per_atom_in_ranges_from_the_fermi_level": {"−1.5 to 0 eV": 0.91, "−0.3 to 0 eV": 0.62, "0 to 0.3 eV": 0.52, "0 to 1.5 eV": 0.6}, "shares_at_the_fermi_level_percent": {"Ir 5d": 51, "Co 3d": 36, "Si 3p": 5, "the rest": 8}, "states_at_the_fermi_level_per_eV_per_atom_of_its_element": {"Ir 5d": 0.54, "Co 3d": 0.76, "Si 3p": 0.095}}, "ground_state": {"method": "r²SCAN", "program": "our DFT code", "energy_above_hull_meV_per_atom": 106, "magnetic_order": "ferromagnetic", "kind_of_order_is_decided_in_this_method": false}, "notes_on_the_results": {"notes": ["Within 1.5 eV of the Fermi level the density of states, per eV and atom and averaged over about 0.1 eV, is highest (1.11) at −1.30 eV. Within 1.5 eV of the Fermi level it is lowest (0.47) at the upper end of that range.", "The remaining notes are on the crystal's structure and ground state.", "The magnetic order is undecided, since the lowest states are too close to rank with confidence."]}, "run_times": {"this_property": ["Our DFT code, r²SCAN single point with density of states (8 atoms, 845 k-points, 5,184-point k-mesh for the density of states, spin-polarised): 90 s on 16 vCPUs (Intel Xeon)."]}}